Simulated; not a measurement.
{"formula": "PbAs2O6", "space_group": "P6_3/mcm", "property": "effective masses", "method": {"name": "r²SCAN without spin–orbit coupling or phonons, as the bare bands' conductivity masses, averaged over each edge's carriers at 300 K", "program": "The DFT code and BoltzTraP2 26.3.1", "known_error": "Without spin–orbit coupling, masses in compounds of Tl, Pb, Bi, Po or At can be far off, and in our tests on two lead chalcogenides were about four times the measured ones or more."}, "notes": ["A carrier's mass is the harmonic mean over directions.", "The distance to the next band is the least at one k-point, among the states within 0.1 eV of the edge.", "Spin–orbit coupling on its heavy atoms can change the masses markedly.", "The remaining notes are on the crystal's structure and ground state.", "The gap in r²SCAN is typically 20 to 30% too narrow, by our tests.", "With spin–orbit coupling a gap in r²SCAN is usually too narrow, so it needn't be nearer the real one than the gap without."], "structure": {"cell": {"a": 4.886, "c": 11.062}, "sites": [["Pb", "2a", 0, 0, 0.25], ["As", "4d", "1/3", "2/3", 0], ["O", "12k", 0.3838, 0, 0.0936]], "relaxed_in": "r²SCAN", "starting_structure": "a guess, made by putting other elements into another crystal's structure, and relaxing or resizing it with learned potentials"}, "values": {"electron_mass_mₑ": 0.39, "electron_masses_by_direction_mₑ": {"in the ab plane": 0.37, "along c": 0.43}, "electron_density_of_states_mass_mₑ": 0.38, "effective_density_of_conduction_states_at_300_K_per_cm3": 5.9e+18, "conduction_bottom_at": "Γ", "distance_to_the_next_conduction_band_eV": 0.98, "hole_mass_mₑ": 0.7, "hole_masses_by_direction_mₑ": {"in the ab plane": 0.99, "along c": 0.44}, "hole_density_of_states_mass_mₑ": 1.2, "effective_density_of_valence_states_at_300_K_per_cm3": 3.1e+19, "valence_top_at": "K", "distance_to_the_next_valence_band_eV": 1.11}, "ground_state": {"method": "r²SCAN", "program": "dft", "energy_above_hull_meV_per_atom": 0, "magnetic_order": "none"}, "run_times": {"this_property": ["r²SCAN single point with band energies (18 atoms, 50 k-points, bands at 36 k-points): 29 s on 4 vCPUs (Intel Xeon).", "r²SCAN single point with band energies, 4 runs (18 atoms, 50 k-points): from 8 s (bands at 120 k-points) to 18 s (bands at 320 k-points) on 16 vCPUs (Intel Xeon), summing to 53 s.", "BoltzTraP2, band interpolation and Boltzmann transport (18 atoms, 2 bands, 251 irreducible k-points): 3 s on 4 vCPUs (AMD EPYC).", "Together these used 16 vCPU-minutes."]}}